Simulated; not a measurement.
{"material": "amorphous Si₅₇Ca₂₄Ba₁₉ oxide", "nominal_atomic_percent": {"Ba": 7.39, "Ca": 9.34, "O": 61.09, "Si": 22.18}, "how_its_cells_were_made": "The learned potential PET-MAD-S 1.6 cooled 6 melts of about 99 atoms (starting temperature 3900 to 4300 K) at 85 to 95 K/ps, with its pressure corrected to DFT's, to 45% of their starting temperature, and then to 300 K in a few ps. VASP, in r²SCAN+rVV10 without spin, then relaxed each glass's atoms and volume at 0 K. Springs kept the hot anions from pairing. So fast a quench leaves more disorder than a real glass has, and the composition may really crystallise or unmix.", "cells": 6, "density": {"method": "The volume that VASP's r²SCAN+rVV10 gave after the learned potential's quench.", "known_error": "It was 4% from the measured density (root mean square) in 45 oxide glasses and dense films.", "g_per_cm3": 3.35}, "thermal_conductivity": {"method": "Calculated by the harmonic theory of Allen and Feldman, in r²SCAN+rVV10 without spin, by our plane-wave PAW DFT code. That relaxed each cell's atoms again at its volume, to 0.003 eV/Å, and found its force constants by perturbation theory, at 500 eV and Γ. They were interpolated to 4×4×4 wavevectors, with the long-ranged forces of the Born charges. A mode's diffusivity sums its couplings to the others by the heat flux, and we gave that sum's delta function a Gaussian's standard deviation of 1.2 to 1.3 meV, which is four spacings of the lower half of the modes. The modes have Bose–Einstein statistics, and the structure is frozen at every temperature. Anharmonicity, the long free paths of sound waves, any electrons' heat and a film's interfaces are left out.", "known_error": "It usually reads low, and it failed its check on films. For about 55 bulk oxide glasses at room temperature, it gave a median 0.8 of the measured value, and 0.65 to 1.1 for eight in ten. About a quarter of those were measured as diffusivities, which we multiplied by our own heat capacities. For 19 oxide and nitride films the median was 0.8 too, but that range was 0.5 to 1.6, and it predicted the changes between one laboratory's films no better than assuming none. In–Zn and In–Ga–Zn oxides read 0.45 to 0.75, and no oxide of Hf or Zr could be checked. Other temperatures are nearly unchecked, and the cold values can be much lower still, as Si₃N₄'s was at 100 K.", "numerical_tests": "In tests on three to fourteen oxide cells each, other k-points, a higher cutoff or HSE06 moved the value at 300 K by under 2%. Twice the atoms moved Al₂O₃'s by 2%, and SiO₂'s by −1 ± 8%. VASP's force constants, with our own sum, agreed within 3% in two cells.", "at_300_k_w_per_m_k": 0.634, "its_standard_error_over_the_cells": 0.008, "by_cell_at_300_k_w_per_m_k": {"1": 0.63, "2": 0.649, "3": 0.654, "4": 0.642, "5": 0.627, "6": 0.601}, "thermal_diffusivity_at_300_k_mm2_per_s": 0.335, "by_temperature_w_per_m_k": {"100 K": 0.363, "150 K": 0.474, "200 K": 0.546, "250 K": 0.597, "300 K": 0.634, "400 K": 0.684, "500 K": 0.715, "600 K": 0.735}}, "minimum_thermal_conductivity": {"method": "Cahill and Pohl's formula, for comparison, with the speeds of sound from Voigt's averages of VASP's r²SCAN+rVV10 elastic constants. For those a learned potential proposed how the ions follow a strain.", "known_error": "For about 75 oxides and nitrides, the value at 300 K was a median 1.0 times the measured one, and 0.7 to 1.6 for eight in ten. Such cells' Young's moduli average about a fifth under the measured ones, so the speeds are probably a tenth low.", "longitudinal_and_transverse_speeds_km_per_s": [4.99, 2.71], "at_300_k_w_per_m_k": 0.87, "at_high_temperature_w_per_m_k": 0.96}, "thermodynamics": {"method": "Our harmonic sums over the same r²SCAN+rVV10 modes of our DFT code, at constant volume.", "known_error": "They weren't checked against measurements. They leave out anharmonicity, expansion, the glass transition and the configurational entropy.", "heat_capacity_j_per_g_k": {"100 K": 0.246, "150 K": 0.357, "200 K": 0.442, "250 K": 0.51, "300 K": 0.565, "400 K": 0.645, "500 K": 0.697, "600 K": 0.731}, "vibrational_entropy_at_300_k_j_per_k_and_mole_of_atoms": 18.6, "zero_point_energy_mev_per_atom": 85.2}, "vibrations": {"method": "Our sums over the same harmonic r²SCAN+rVV10 modes and Allen–Feldman diffusivities of our DFT code, with the cells pooled. A participation ratio is 1 where all atoms share a mode's energy equally.", "known_error": "They weren't checked against measurements. In four cells of various glasses, VASP's wavenumbers agreed within about 5 cm⁻¹ (root mean square). So small a cell describes the lowest band poorly, and overstates a localised mode's participation ratio.", "columns": ["per cent of the modes", "their mean diffusivity in mm²/s", "per cent of the conductivity at 300 K", "their mean participation ratio at Γ", "per cent of the infrared intensity at Γ, by the Born charges of every cell"], "by_wavenumber_per_cm": {"0 to 100": [10.3, 0.561, 25.1, 0.18, 1.1], "100 to 200": [16.6, 0.442, 30.9, 0.4, 4.1], "200 to 300": [14.4, 0.33, 18.8, 0.39, 5.9], "300 to 400": [11.9, 0.23, 9.6, 0.36, 6.4], "400 to 500": [11.8, 0.24, 8.6, 0.39, 12.0], "500 to 600": [6.3, 0.166, 2.8, 0.3, 3.9], "600 to 700": [3.9, 0.114, 0.9, 0.24, 2.9], "700 to 800": [4.2, 0.115, 0.8, 0.18, 4.2], "800 to 900": [2.6, 0.045, 0.1, 0.08, 7.8], "900 to 1000": [8.0, 0.126, 1.0, 0.15, 26.8], "1000 to 1100": [8.1, 0.189, 1.1, 0.17, 19.9], "1100 to 1200": [1.9, 0.202, 0.2, 0.09, 4.7], "1200 to 1300": [0.1, 0.041, 0.0, 0.02, 0.2]}}, "dielectric_response": {"method": "Perturbation theory in r²SCAN+rVV10 by our DFT code, on a shifted 2×2×2 mesh, with the ions' part from the harmonic modes at Γ. One soft mode can dominate that part in a cell, so these are medians over every cell.", "known_error": "These weren't themselves checked against measurements. In 356 oxide cells both constants were a median 2% above those of a method in VASP, whose static constant erred by about 25% against measured oxides. That one was 1.6 to 1.8 times too high for five of nine films with much La or Zr, and only 0.4 to 0.6 of the four highest measured constants, those of Nb₂O₅, SrTa₂O₆, LaLuO₃ and a bismuth borate.", "electronic_dielectric_constant": 2.69, "static_dielectric_constant": 8.93, "mean_born_charges_e": {"Ba": 2.62, "Ca": 2.34, "O": -1.79, "Si": 3.06}}, "run_times": ["r²SCAN+rVV10 relaxation, perturbation theory with a field and Allen–Feldman sums in our DFT code, 6 runs (98 to 100 atoms): 466 to 615 s each on 16 vCPUs (AMD EPYC)."]}